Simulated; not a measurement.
{"material": "amorphous Ge₃₃As₃₀Sb₆Te₃₁", "nominal_atomic_percent": {"As": 30.0, "Ge": 33.0, "Sb": 6.0, "Te": 31.0}, "how_its_cells_were_made": "A learned potential (a NEP) cooled 6 melts of about 100 atoms (starting temperature 1200 K) at 0.7 K/ps, under 0.3 GPa, and another, PET-MAD, annealed them. VASP, in r²SCAN+rVV10 without spin, then relaxed each glass's atoms and volume at 0 K. The melts were cooled under a load, which was chosen to bring six trial glasses near their measured densities. So fast a quench leaves more disorder than a real glass has, and the composition may really crystallise or unmix.", "cell": "Number 5 of 6. One cell's values scatter about the glass's.", "atoms_in_the_cell": {"As": 30, "Ge": 33, "Sb": 6, "Te": 31}, "structure": {"method": "A learned potential's quench, last relaxed in r²SCAN+rVV10 by our DFT code.", "cubic_cell_side_angstrom": 14.289, "positions_angstrom": {"As": [[8.86, 1.94, 6.31], [6.58, 10.62, 11.21], [6.43, 2.05, 5.62], [12.53, 2.52, 8.14], [10.17, 2.86, 4.39], [4.76, 14.11, 10.89], [12.64, 0.56, 13.9], [2.02, 1.3, 6.76], [4.39, 1.16, 8.89], [12.86, 3.34, 11.79], [2.39, 7.96, 8.02], [3.19, 12.25, 10.57], [12.08, 6.83, 1.9], [3.88, 13.12, 5.74], [10.19, 4.92, 13.43], [8.45, 4.28, 11.75], [3.94, 14.0, 3.39], [0.83, 9.28, 1.4], [5.06, 9.61, 1.42], [10.32, 13.55, 2.34], [3.33, 8.48, 12.46], [11.93, 8.51, 0.08], [13.79, 0.97, 3.26], [0.55, 6.51, 8.8], [12.08, 4.37, 9.71], [8.44, 0.17, 11.54], [14.21, 7.54, 2.83], [10.32, 0.66, 0.31], [12.11, 11.87, 2.15], [10.23, 0.85, 9.97]], "Ge": [[5.55, 0.14, 6.97], [1.03, 2.23, 4.74], [9.43, 12.98, 13.3], [6.13, 10.44, 7.23], [2.94, 9.05, 2.63], [12.28, 3.69, 5.92], [12.25, 0.98, 11.46], [6.43, 11.7, 1.5], [5.78, 6.26, 2.16], [3.84, 8.29, 9.99], [1.5, 4.66, 7.49], [1.34, 13.19, 6.51], [7.01, 2.25, 12.31], [0.98, 1.47, 0.99], [1.52, 13.58, 11.92], [2.12, 5.62, 0.86], [13.64, 7.02, 12.54], [10.57, 10.03, 1.57], [4.89, 10.46, 9.39], [6.84, 12.92, 10.38], [9.85, 3.37, 9.91], [0.79, 3.05, 10.86], [8.93, 9.64, 9.6], [11.41, 0.71, 3.99], [1.37, 7.67, 13.93], [8.3, 3.47, 2.77], [4.3, 4.34, 9.94], [12.84, 12.44, 14.16], [8.58, 10.99, 0.39], [4.93, 10.92, 4.96], [6.26, 0.57, 3.63], [10.19, 7.43, 12.95], [0.64, 2.53, 8.38]], "Sb": [[8.73, 4.36, 7.61], [12.94, 8.89, 8.83], [10.46, 8.24, 3.61], [10.51, 11.12, 5.95], [5.37, 6.84, 13.28], [4.28, 11.12, 12.81]], "Te": [[0.62, 13.0, 3.91], [5.84, 6.56, 10.29], [6.49, 2.61, 9.56], [5.36, 13.56, 0.03], [8.18, 8.75, 7.17], [6.52, 8.56, 3.3], [0.09, 4.02, 1.14], [14.16, 9.31, 11.32], [4.09, 4.85, 7.26], [8.74, 5.55, 1.21], [6.91, 1.74, 1.37], [11.15, 11.24, 8.72], [2.33, 9.88, 4.98], [1.11, 12.06, 14.02], [6.8, 4.98, 4.29], [1.12, 10.29, 8.09], [0.44, 4.85, 5.09], [2.32, 1.77, 12.56], [7.95, 8.72, 13.52], [3.08, 2.21, 3.03], [10.36, 7.43, 10.31], [11.33, 11.47, 12.25], [11.71, 13.75, 6.26], [1.58, 5.62, 11.07], [10.92, 5.87, 6.62], [7.49, 12.79, 7.78], [12.66, 9.42, 4.93], [3.95, 4.42, 13.68], [3.2, 6.34, 3.16], [13.94, 13.77, 10.13], [7.38, 12.48, 3.86]]}}, "density": {"method": "The volume that VASP's r²SCAN+rVV10 gave after the learned potential's quench.", "known_error": "It was about 4% under the measured density in 32 chalcogenide glasses and films.", "g_per_cm3": 5.31}, "thermal_conductivity": {"method": "Calculated by the harmonic theory of Allen and Feldman, in r²SCAN+rVV10 without spin, by our plane-wave PAW DFT code. That relaxed the cell's atoms again at its volume, to 0.003 eV/Å, and found its force constants by perturbation theory, at 300 eV and Γ. They were interpolated to 4×4×4 wavevectors. The long-ranged forces of the Born charges are left out in this cell, where the filled and empty levels at that k-point, which may be a defect's, lie within 0.5 eV, and the levels there are smeared by 0.05 eV. A mode's diffusivity sums its couplings to the others by the heat flux, and we gave that sum's delta function a Gaussian's standard deviation of 0.39 meV, which is four spacings of the lower half of the modes. The modes have Bose–Einstein statistics, and the structure is frozen at every temperature. Anharmonicity, the long free paths of sound waves, any electrons' heat and a film's interfaces are left out.", "known_error": "It usually reads low, and it failed its check on changes. For about 35 chalcogenide glasses and films at room temperature, it gave a median of about 0.75 of the measured value, and 0.6 to 1.15 for eight in ten. Most bulk selenides read about 0.7, as did Ge₂Sb₂Te₅, the best-measured film, while one laboratory's films and two Te-rich glasses mostly read high. It followed the changes among bulk Ge–Ga–Se glasses, but among like tellurides it did worse than assuming none. Other temperatures are unchecked, and many such glasses soften or crystallise below 600 K.", "cautions": ["Some of these results are doubtful; see the notes after them."], "at_300_k_w_per_m_k": 0.168, "along_x_y_and_z_at_300_k_w_per_m_k": [0.167, 0.162, 0.175], "by_temperature_w_per_m_k": {"100 K": 0.154, "150 K": 0.162, "200 K": 0.165, "250 K": 0.167, "300 K": 0.168, "400 K": 0.169, "500 K": 0.169, "600 K": 0.17}, "notes_on_the_results": {"cautions": ["In this cell, some interpolated modes away from Γ are imaginary, and are left out."]}}, "run_times": ["r²SCAN+rVV10 relaxation, perturbation theory and Allen–Feldman sums in our DFT code (100 atoms): 1,054 s on 16 vCPUs (AMD EPYC)."]}